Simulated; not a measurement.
{"formula": "MgCdSn2P4", "space_group": "I-4", "property": "surface energy and band edges", "of": {"face": "(1 0 1)", "terminations": ["half a plane of Cd, with P at 0.68 Å and Sn at 1.31 Å beneath it as cut", "half a plane of Cd, with P at 0.66 Å and Mg at 1.31 Å beneath it as cut"]}, "method": {"name": "r²SCAN+rVV10 on a slab", "program": "dft", "known_error": "We haven't tested such a face's values against measurement."}, "notes": ["The surface stress is rough: in our test on one face of a metal, it went from 0.8 to 1.9 N/m with the mesh and the thickness.", "The cut leaves half of one plane on each side, and a face that ends in a whole plane can have very different values.", "The cut breaks 5.2 Cd–P (2.57 Å), 2.6 Mg–P (2.53 Å) and 2.6 Sn–P (2.52 Å) bonds per nm², for the two new faces together.", "The slab's two sides differ, so its energy and stress are their means, and any pair of numbers is in the order of the terminations.", "The slab is bare and stoichiometric. A learned potential (PET-OMat) chose its cut and starting positions, from which r²SCAN+rVV10 relaxed it, with its middle held. A reconstruction may have been missed.", "The values leave out spin–orbit coupling.", "The remaining notes are on the crystal's structure and ground state.", "The gap in r²SCAN+rVV10 is typically 20 to 30% too narrow, by our tests."], "caution": "Some of these results are doubtful; see the notes after them.", "values": {"mean_surface_energy_J_per_m2": 1.02, "ionisation_energy_eV": null, "electron_affinity_eV": null, "mean_tensile_surface_stress_averaged_over_directions_N_per_m": 1.4, "outer_atoms_move_out_from_slab_middle_A": [{"Cd": -0.9}, {"Cd": -0.84}]}, "structure": {"cell": {"a": 5.898, "c": 11.496}, "sites": [["Mg", "2a", 0, 0, 0], ["Cd", "2c", 0, 0.5, 0.25], ["Sn", "2b", 0, 0, 0.5], ["Sn", "2d", 0, 0.5, 0.75], ["P", "8g", 0.2447, 0.2529, 0.6236]], "relaxed_in": "r²SCAN+rVV10", "starting_structure": "a calculated one from the Open Quantum Materials Database", "slab": {"atoms": 64, "thickness_A": 21.0, "surface_cell": {"a": 5.9, "b": 12.92, "gamma": 90.0}}}, "ground_state": {"method": "r²SCAN+rVV10", "program": "dft", "energy_above_hull_meV_per_atom": 0, "magnetic_order": "none"}, "notes_on_the_results": {"notes": ["Once relaxed, the slab seems to have an electric field inside, which tilts its levels from one face to the other. So its levels are unreliable, and aren't given as values.", "Relaxing forms new P–P bonds of 2.20 Å.", "It moves P atoms by up to 1.5 Å, so the values are of a face that has rearranged, and may no longer end as it was cut.", "The slab has no gap, because its faces have states of their own or charge passes between them. Moments or a larger reconstruction could open a gap and lower the energy.", "Another cut of this face gives 0.92 J/m², as the mean of its two sides.", "Another cut of this face, which the learned potential puts about as low or lower, wasn't calculated to the end or failed a check."]}, "run_times": {"this_property": ["The learned potential PET-OMat, first guess at the structure, which DFT may not use (8 atoms): 7 s on 4 vCPUs (Intel Xeon).", "The learned potential PET-OMat, screening and relaxations of candidate slabs, 4 runs (at most 128 atoms): from 22 s (1 face) to 3.5 min (14 faces) on 16 vCPUs, summing to 5.9 min.", "r²SCAN+rVV10 single point, 31 runs: from 9 s (16 atoms, 40 k-points) to 3.7 min (64 atoms, 50 k-points, cell with vacuum) on 16 vCPUs, summing to 34 min.", "r²SCAN+rVV10 single point, 10 runs: from 7 s (8 atoms, 54 k-points) to 37 s (16 atoms, 90 k-points) on 4 vCPUs, summing to 3.9 min.", "r²SCAN+rVV10 single point (48 atoms, 15 k-points, cell with vacuum): 4 s on one H100 GPU.", "r²SCAN+rVV10 relaxation in a fixed cell (24 atoms, 9 k-points, cell with vacuum, 6 steps): 61 s on 4 vCPUs (AMD EPYC).", "r²SCAN+rVV10 relaxation in a fixed cell, 9 runs (cell with vacuum): from 43 s (48 atoms, 4 k-points, 5 steps) to 3.6 min (64 atoms, 21 k-points, 7 steps) on 16 vCPUs (AMD EPYC), summing to 14 min.", "r²SCAN+rVV10 relaxation in a fixed cell (48 atoms, 6 k-points, cell with vacuum, 6 steps): 6 s on one H100 GPU.", "r²SCAN+rVV10 single point with band energies, 4 runs (cell with vacuum): from 37 s (40 atoms, 9 k-points, bands at 20 k-points) to 2.9 min (64 atoms, 15 k-points, bands at 22 k-points) on 16 vCPUs (AMD EPYC), summing to 7.1 min.", "r²SCAN+rVV10 single point with band energies, 2 runs (8 atoms, bands at 1 k-point): 10 s (75 k-points) and 10 s (32 k-points) on 4 vCPUs.", "HSE06 single point with band energies (8 atoms, 75 k-points, bands at 3 k-points): 29 s on 16 vCPUs (AMD EPYC).", "HSE06 single point, 4 runs (cell with vacuum): from 2.4 min (24 atoms, 4 k-points) to 33 min (48 atoms, 4 k-points) on 16 vCPUs (AMD EPYC), summing to 92 min.", "HSE06 single point, unfinished (48 atoms, 8 k-points, cell with vacuum): 5.0 h on 16 vCPUs (AMD EPYC).", "Together these used 121 vCPU-hours and 10 s of an H100.", "These runs were for 7 cuts of its faces together."]}}